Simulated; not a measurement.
{"title": "The resistivity that dilute Ti adds to RhSi", "method": "Plane-wave PAW DFT in our DFT code, at 570 eV with a Fermi–Dirac smearing of 0.1 eV. In a small cell of 64 sites, r²SCAN relaxed each defect from one or more shaken starts with no symmetry, and the lowest end was searched for lower electronic and magnetic states in each functional but LAK, which is run without spin, and only where r²SCAN finds no moment. A moment that gains under 0.01 eV is dropped. That form, and up to two within 0.2 eV of it, were then relaxed with their symmetry held in a large cell of 192 sites at the crystal's own lattice, which chose between them. The resistivity is that of a lone defect in the infinite metal, to all orders in the large cell's self-consistent potential (on 3×3×3 k-points), and is averaged over its equivalent sites and orientations. One at.% is one defect for each 100 of the crystal's atoms. PBEsol, RPBE and LAK take the same structure, scaled to their own volume of the crystal. It's the cold, dilute limit, with no phonons, clusters or Kondo effect, and with no spin–orbit coupling unless that is named.", "our tests": "In our r²SCAN tests on about ten symmetric defects in six good metals, a denser mesh or a smearing of 0.04 eV changed the resistivity by at most 2%, and a cell of half the size by at most 4% (or 5% for one very weak scatterer). On 28 impurities' places, about twice as many fresh starts of the same kinds found nothing lower by more than about 0.01 eV, but other kinds of start often did. The functionals' spread is no bound on the error. Where H, B, C, N, O, F, P, S, Cl or Ar stands for a host atom, it was also searched from farther off that site. That found a lower form or pair at about one site in five, as their records say. Other guests had that search only in a few roomy hosts. About 600 of the searched sites also had a wider search in VASP, which led to a still lower form or pair at about 4% of them, so some of the rest probably have one too.", "lab check": "This method passed its lab check on elemental metals. The main method differed from the measured residual resistivities of 67 solutes and vacancies, in 12 elemental metals, by 30% on average, where our limit for passing is 35%. The 6 vacancies were off by a factor of 1.6 on average (5 too high), and the 12 solutes in cobalt by a factor of 1.6 on average (11 too low). The worst was a magnetic solute, too low by a factor of 4.9 in r²SCAN, but within a quarter in three other functionals. The main method differed from 6 less certain values, among them Ru's only two, by a factor of 2.3 on average. We found no measurement for Rh, Ir or a compound.", "host": {"formula": "RhSi", "structure": "MnP type", "space group": "Pnma (62)", "a, b and c in r²SCAN, Å": [5.545, 3.095, 6.372]}, "defects": [{"defect": "Ti on the Si site", "the added resistivity in the dilute limit, in µΩ·cm per at.%, as a mean over directions": {"r²SCAN": 75.1, "PBEsol": 79.8, "RPBE": 86.2, "LAK": 73.2}, "the methods' range, as % of their mean": 17, "that resistivity along each axis, in r²SCAN": {"a": 171.0, "b": 14.1, "c": 40.5}, "that resistivity from the small cell, in r²SCAN": {"relaxed": 72.0, "with the host's atoms left on their sites": 42.1}, "the relaxed defect, in r²SCAN": {"nearest atoms' distances from it, Å (and those of their sites in the perfect crystal)": ["2 Rh at 2.44 (2.36)", "1 Rh at 2.51 (2.47)", "1 Rh at 2.54 (2.56)", "2 Rh at 2.57 (2.47)", "2 Si at 2.73 (2.69)"], "largest move of a host atom, Å": 0.13, "distance from the site's middle, Å": 0.08, "swelling of the crystal at a fixed number of sites, Å³, from the stress": 5.0, "Bader charge, e": 1.51, "host atoms' median Bader charges, e": {"Si": 0.81, "Rh": -0.81}}, "search": {"starts": 1}, "doubts": ["Some of these results are doubtful; see the notes after them."], "notes_on_the_results": {"doubts": ["Defects add very much in this crystal, as they do in semimetals. The value is only the slope at vanishing concentration, with the pure, cold crystal's Fermi level. A whole at.% would shift and blur the bands, and may add far less, as it may at room temperature."]}}, {"defect": "Ti on the Rh site", "the added resistivity in the dilute limit, in µΩ·cm per at.%, as a mean over directions": {"r²SCAN": 260.0, "PBEsol": 258.0, "RPBE": 263.0, "LAK": 266.0}, "the methods' range, as % of their mean": 3, "that resistivity along each axis, in r²SCAN": {"a": 603.0, "b": 42.2, "c": 135.0}, "that resistivity from the small cell, in r²SCAN": {"relaxed": 265.0, "with the host's atoms left on their sites": 243.0}, "the relaxed defect, in r²SCAN": {"nearest atoms' distances from it, Å (and those of their sites in the perfect crystal)": ["2 Si at 2.52 (2.49)", "1 Si at 2.55 (2.39)", "1 Si at 2.57 (2.54)", "2 Si at 2.60 (2.44)", "1 Rh at 2.72 (2.82)", "1 Rh at 2.85 (2.90)", "2 Rh at 2.86 (2.93)", "2 Rh at 3.06 (3.10)"], "largest move of a host atom, Å": 0.16, "distance from the site's middle, Å": 0.1, "swelling of the crystal at a fixed number of sites, Å³, from the stress": 4.2, "Bader charge, e": 1.41, "host atoms' median Bader charges, e": {"Si": 0.8, "Rh": -0.81}}, "search": {"starts": 1}, "doubts": ["Some of these results are doubtful; see the notes after them."], "notes_on_the_results": {"doubts": ["Defects add very much in this crystal, as they do in semimetals. The value is only the slope at vanishing concentration, with the pure, cold crystal's Fermi level. A whole at.% would shift and blur the bands, and may add far less, as it may at room temperature."]}}], "where it sits": {"about": "Each place's energy over the lowest one's, in eV, with any host atom that it replaces returned to the crystal. Vibrations are left out, and this doesn't say how much dissolves. The energies depend on the host's chemical potentials, and are given at the two outer bounds, where one of its own point defects costs nothing. A compound that forms a second phase first can stop an eV or more short of either. A functional is left out if those defects lack it, or if in it they would form by themselves. A place that is lowest at both bounds is lowest at any composition, and otherwise these don't settle it.", "at the bound that is rich in Rh": {"on the Si site": {"r²SCAN": 0.0, "PBEsol": 0.0, "RPBE": 0.0}, "on the Rh site": {"r²SCAN": 3.42, "PBEsol": 3.34, "RPBE": 3.1}}, "at the bound that is rich in Si": {"on the Si site": {"r²SCAN": 2.79, "PBEsol": 2.69, "RPBE": 2.58}, "on the Rh site": {"r²SCAN": 0.0, "PBEsol": 0.0, "RPBE": 0.0}}, "halfway between those": {"on the Si site": {"r²SCAN": 0.0, "PBEsol": 0.0, "RPBE": 0.0}, "on the Rh site": {"r²SCAN": 0.32, "PBEsol": 0.33, "RPBE": 0.26}}}, "series": ["The resistivity of Ti in place of an atom in conductors for wiring (those whose own defects typically add over 60 µΩ·cm per at.%)", "The resistivity of foreign atoms on the Si site of RhSi", "The resistivity of foreign atoms on the Rh site of RhSi"], "structures, in r²SCAN": {"crystal": {"primitive vectors, Å": [[0.0, -3.0947, 0.0], [-5.545, 0.0, 0.0], [0.0, 0.0, -6.3721]], "atoms, Å": ["Si -1.7534 -2.3211 -0.3642", "Si -3.7915 -0.7737 -6.008", "Si -4.5259 -2.3211 -2.8219", "Si -1.0191 -0.7737 -3.5502", "Rh -2.7604 -2.3211 -4.4763", "Rh -2.7846 -0.7737 -1.8959", "Rh -5.5329 -2.3211 -5.0819", "Rh -0.0121 -0.7737 -1.2902"], "supercell, in primitive vectors": [[-3, 2, 0], [-3, -2, 0], [3, 0, 2]]}, "Ti on the Si site": {"place in the crystal, Å": [-1.753, -2.321, -0.364], "nearest atoms, from there": ["Ti 0.013 0 -0.083", "Rh -1.006 0 2.24", "Rh 1.796 0 1.678", "Rh -1.049 -1.624 -1.557", "Rh -1.049 1.624 -1.557", "Rh 1.763 -1.673 -0.931", "Rh 1.763 1.673 -0.931", "Si -2.075 1.564 0.727", "Si -2.075 -1.564 0.727", "Si 0 -3.117 0.006", "Si 0 3.117 0.006", "Si 0.745 1.548 3.188", "Si 0.745 -1.548 3.188", "Si 0.742 -1.559 -3.187", "Si 0.742 1.559 -3.187", "Si 2.747 0 -2.394", "Si -2.767 0 -2.446", "Si 3.521 -1.559 0.738", "Si 3.521 1.559 0.738", "Rh 1.766 -3.106 1.652", "Rh 1.766 3.106 1.652", "Rh -1.005 3.078 2.262", "Rh -1.005 -3.078 2.262", "Rh -3.793 0 1.658", "Rh -1.006 0 -4.086", "Rh -3.809 1.565 -0.939", "Rh -3.809 -1.565 -0.939"]}, "Ti on the Rh site": {"place in the crystal, Å": [-2.76, -2.321, -4.476], "nearest atoms, from there": ["Ti 0.042 0 0.094", "Si -1.026 -1.531 -1.603", "Si -1.026 1.531 -1.603", "Si 0.947 0 -2.313", "Si -1.884 0 1.765", "Si 1.836 -1.662 0.975", "Si 1.836 1.662 0.975", "Rh 2.686 0 -0.529", "Rh -2.736 0 -0.561", "Rh -0.022 -1.49 2.535", "Rh -0.022 1.49 2.535", "Rh 0.022 -3.062 -0.017", "Rh 0.022 3.062 -0.017", "Si -1.751 -3.086 1.647", "Si -1.751 3.086 1.647", "Si 1.024 3.097 -2.279", "Si 1.024 -3.097 -2.279", "Si 3.781 0 1.675", "Rh -2.76 -3.069 -0.604", "Rh -2.76 3.069 -0.604", "Rh -0.029 1.599 -3.857", "Rh -0.029 -1.599 -3.857", "Si -3.815 1.552 0.934", "Si -3.815 -1.552 0.934", "Rh 2.79 3.137 -0.619", "Rh 2.79 -3.137 -0.619", "Si 1.024 0 4.123"]}}, "run_times": ["r²SCAN relaxation of the perfect crystal in our DFT code (8 atoms): 25 s on 8 vCPUs (AMD EPYC).", "r²SCAN relaxations from several starts, without symmetry, in our DFT code, 2 runs (64 atoms): 335 to 872 s each on 16 vCPUs (AMD EPYC, Intel Xeon).", "r²SCAN search for lower electronic states in our DFT code, 2 runs (64 atoms): 405 to 910 s each on 16 vCPUs (AMD EPYC, AMD EPYC 9755).", "PBEsol stresses of the perfect crystal, for its volume, in our DFT code (8 atoms): 35 s on 8 vCPUs (AMD EPYC).", "PBEsol search for lower electronic states in our DFT code, 2 runs (64 atoms): 394 to 783 s each on 16 vCPUs (Intel Xeon, Intel Xeon Platinum 8488C).", "RPBE stresses of the perfect crystal, for its volume, in our DFT code (8 atoms): 33 s on 8 vCPUs (AMD EPYC).", "RPBE search for lower electronic states in our DFT code, 2 runs (64 atoms): 178 to 350 s each on 16 vCPUs (AMD EPYC, Intel Xeon).", "r²SCAN relaxation in our DFT code, 2 runs (192 atoms): 540 to 1,069 s each on 16 vCPUs (AMD EPYC 9R45, Intel Xeon 6975P-C).", "r²SCAN residual resistivity in our DFT code, 6 runs (64 to 192 atoms): 350 to 888 s each on 16 vCPUs (Intel Xeon, Intel Xeon 6975P-C).", "PBEsol residual resistivity in our DFT code, 2 runs (192 atoms): 852 to 902 s each on 16 vCPUs (AMD EPYC 9755).", "RPBE residual resistivity in our DFT code, 2 runs (192 atoms): 582 to 1,001 s each on 16 vCPUs (Intel Xeon).", "LAK stresses of the perfect crystal, for its volume, in our DFT code (8 atoms): 53 s on 8 vCPUs (AMD EPYC).", "LAK residual resistivity in our DFT code (192 atoms): 1,400 s on 16 vCPUs (Intel Xeon Platinum 8488C).", "r²SCAN single point on the perfect supercell in our DFT code, 2 runs (64 to 192 atoms): 18 to 45 s each on 16 vCPUs (AMD EPYC).", "PBEsol single point on the perfect supercell in our DFT code (192 atoms): 60 s on 16 vCPUs (Intel Xeon).", "RPBE single point on the perfect supercell in our DFT code (192 atoms): 29 s on 16 vCPUs (AMD EPYC).", "r²SCAN stresses of the perfect crystal, for its volume, in our DFT code (8 atoms): 57 s on 8 vCPUs (AMD EPYC).", "LAK residual resistivity in our DFT code, in which at least one calculation stopped for want of memory: 575 s on 16 vCPUs (AMD EPYC 9755).", "LAK residual resistivity in our DFT code (192 atoms): 37 s on one H100."]}